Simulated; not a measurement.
{"formula": "Cd0.886Mg0.114Te", "space_group": "F-43m", "property": "random alloy", "of": {"alloy": "Cd1-xMgxTe", "x": 0.114}, "method": {"name": "r²SCAN+rVV10 on a special quasirandom cell of 70 atoms, at 0 K and without the entropy of mixing; the gap is HSE06's without spin–orbit coupling, self-consistent on one k-point, plus what a dense mesh adds in the end members, and with degenerate band edges averaged", "program": "The DFT code, and icet 4.0 for the arrangement", "known_error": "In our tests on 14 alloys of tetrahedral semiconductors, the gap (with spin–orbit coupling, where that was calculated) was on average 0.2 eV narrower than the measured one (mostly at low temperature); and six alloys' interaction parameters lay on average 0.03 eV from those fitted to phase diagrams, usually above."}, "notes": ["The gap with spin–orbit coupling is HSE06's, less the 0.26 eV that the coupling takes from the end members' gaps in r²SCAN+rVV10, in proportion.", "The cell holds only 4 Mg atoms, so it is a rough stand-in for a random alloy, above all for the bowing.", "The distances are means over each shared site's 4 nearest atoms.", "The formation energy is relative to hcp Cd, hcp Mg and trigonal Te."], "values": {"band_gap_eV": 1.76, "band_gap_with_spin_orbit_eV": 1.5, "gap_type": "direct", "valence_top_at": "Γ", "conduction_bottom_at": "Γ", "bowing_at_this_x_eV": 0.16, "end_members_gaps_in_this_structure_eV": {"CdTe": 1.57, "MgTe": 3.33}, "mixing_energy_meV_per_atom": 0.9, "interaction_parameter_eV_per_shared_site": 0.018, "formation_energy_eV_per_atom": -0.574, "density_g_per_cm3": 5.54, "volume_Å3_per_atom": 34.46, "volume_above_vegards_law_percent": -0.1, "mean_nearest_neighbour_distances_Å": {"Cd–Te": 2.82, "Mg–Te": 2.79}}, "structure": {"cell": {"a": 6.508}, "sites": [[{"Cd": 0.886, "Mg": 0.114}, "4a", 0, 0, 0], ["Te", "4c", 0.25, 0.25, 0.25]], "relaxed_in": "r²SCAN+rVV10", "starting_structure": "one between the relaxed CdTe and MgTe, both begun in the structure of CdTe, which is a measured one from the Crystallography Open Database"}, "ground_state": {"method": "r²SCAN+rVV10", "program": "dft", "energy_above_hull_meV_per_atom": 1}, "notes_on_the_results": {"notes": ["The structure is the supercell's average, in CdTe's symmetry, and the atoms lie up to 0.05 Å from its sites. A learned potential took the relaxation's first steps, and DFT finished it."]}, "run_times": {"this_property": ["r²SCAN+rVV10 single point, 7 runs (2 atoms): from 3 s (5×5×5 k-mesh) to 12 s (280 k-points) on 4 vCPUs, summing to 43 s.", "r²SCAN+rVV10 relaxation, 2 runs (2 atoms, 5×5×5 k-mesh): 5 s (5 steps) and 6 s (4 steps) on 4 vCPUs.", "r²SCAN+rVV10 relaxation (70 atoms, 2×2×2 k-mesh, 4 steps): 2.1 min on 16 vCPUs (AMD EPYC).", "r²SCAN+rVV10 single point with band energies, 6 runs (2 atoms): from 2 s (5×5×5 k-mesh, bands at 2 k-points) to 7 s (35 k-points, bands at 2 k-points) on 4 vCPUs, summing to 29 s.", "r²SCAN+rVV10 single point with band energies (70 atoms, 1 k-point, bands at 1 k-point): 24 s on 16 vCPUs (AMD EPYC).", "r²SCAN+rVV10+SOC single point with band energies, 4 runs (2 atoms): from 4 s (5×5×5 k-mesh, with a search for the band edges over many further k-points) to 10 s (35 k-points, bands at 2 k-points) on 4 vCPUs, summing to 29 s.", "The learned potential PET-MAD, first guess at the structure, which DFT may not use (2 atoms): 10 s on 4 vCPUs (AMD EPYC).", "The learned potential PET-MAD, relaxations of the shaken end members, with the choice of their supercell (70 atoms): 47 s on 4 vCPUs (AMD EPYC).", "HSE06 single point with band energies, 4 runs (2 atoms, bands at 2 k-points): from 7 s (4×4×4 k-mesh) to 13 s (6×6×6 k-mesh) on 16 vCPUs (AMD EPYC), summing to 39 s.", "icet and the learned potential PET-MAD, search for a special quasirandom structure, and its relaxation to start DFT from (70 atoms): 32 s on 4 vCPUs (AMD EPYC).", "HSE06 single point with unfolded bands (70 atoms, 1 k-point, bands at 1 k-point): 21 min on 32 vCPUs (Intel Xeon).", "Together these used 12 vCPU-hours.", "Of these, the runs added for a random alloy's supercell (methods run: r²SCAN+rVV10, a learned potential, HSE06, r²SCAN+rVV10+SOC) used 12 vCPU-hours.", "A calculation may also rest on runs that weren't added for it.", "Its runs, timed or not, include those on its pure end members."]}}